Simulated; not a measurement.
{"formula": "Ba2MgCu2", "space_group": "R-3m", "property": "one free layer's structure and bands, and the energy to peel it off the crystal", "method": {"name": "r²SCAN+rVV10", "program": "dft", "known_error": "In our tests its exfoliation energies lay within the wide scatter of measurements for three crystals and 35% under the one measurement for a fourth, and of gapless layers only graphene has been compared, whose work function it put 0.3 eV too low."}, "notes": ["Those differ slightly, which adds to the error of any difference between the runs, and can by itself fail a check.", "The layer's values leave out spin–orbit coupling.", "The layer was relaxed with about 14 Å of vacuum between its images, keeping its symmetry, and wasn't tested for distortions or unstable vibrations. Its cell is converged to about 0.3% by its stress, with any steps made between relaxations in fixed cells.", "The space group and the ground state are the bulk crystal's, as are the sizes of the errors in the later notes, though their warnings about the method hold for the layer too."], "caution": "Some of these results are doubtful; see the notes after them.", "values": {"exfoliation_energy_meV_per_Å2": 30.4, "exfoliation_energy_meV_per_atom": 107, "layer_band_gap_eV": 0.0, "layer_states_at_fermi_level_per_eV_per_atom": 0.97, "layer_work_function_eV": 2.56, "layer_magnetic_order": null, "layer_thickness_between_outermost_nuclei_Å": 5.14, "layer_strain_when_freed_percent": 1.4, "layer_spacing_in_the_crystal_Å": 9.54, "shortest_contact_between_layers_Å": 4.16}, "structure": {"free_layer": {"layer_group_in_its_standard_setting": "p-3m1", "cell": {"a": 4.569, "b": 4.569, "gamma": 120.0}, "columns": ["element", "x", "y", "height_Å"], "atoms": [["Ba", 0.6667, 0.3333, -2.57], ["Ba", 0.3333, 0.6667, 2.57], ["Mg", 0.0, 0.0, 0.0], ["Cu", 0.3333, 0.6667, -0.44], ["Cu", 0.6667, 0.3333, 0.44]], "relaxed_in": "r²SCAN+rVV10"}, "bulk_crystal": {"cell": {"a": 4.504, "c": 28.613}, "sites": [["Ba", "6c", 0, 0, 0.4273], ["Mg", "3a", 0, 0, 0], ["Cu", "6c", 0, 0, 0.3192]], "relaxed_in": "r²SCAN+rVV10", "starting_structure": "a calculated one from the Alexandria database"}}, "ground_state": {"method": "r²SCAN+rVV10", "program": "dft", "energy_above_hull_meV_per_atom": 69, "magnetic_order": "ferromagnetic", "kind_of_order_is_decided_in_this_method": false}, "notes_on_the_results": {"notes": ["The crystal's layers may have a better stacking, from which peeling would take more, but the search for it didn't settle.", "The crystal's moments died in the free layer, and its values are without them. But its runs passed through a lower state on the way, so it may well be magnetic, and no order is given.", "The shortest contact between the crystal's layers is Ba–Ba, which may be partly a chemical bond, unlike those in the van der Waals crystals of our tests.", "The remaining notes are on the crystal's structure and ground state.", "The magnetic order is undecided, since a rougher run with opposed spins, which are slight within the atomic spheres, ended near or below parallel spins and wasn't followed up. DFT often gives a metal weak moments that the real one lacks, so this one's may not be real."]}, "run_times": {"this_property": ["r²SCAN+rVV10 single point, 15 runs (5 atoms, 1,008 k-points, spin-polarised): 46 s to 8.6 min each on 4 vCPUs, summing to 52 min.", "r²SCAN+rVV10 single point, 4 runs (5 atoms, 1,008 k-points, spin-polarised): 54 to 72 s each on 16 vCPUs (AMD EPYC), summing to 4.2 min.", "r²SCAN+rVV10 single point, 2 runs (5 atoms, 1,008 k-points, spin-polarised): 6 s each on one H100 GPU.", "r²SCAN+rVV10 single point, 5 runs (5 atoms, 144 k-points, cell with vacuum): from 18 s to 4.8 min (spin-polarised) on 4 vCPUs, summing to 9.2 min.", "r²SCAN+rVV10 relaxation in a fixed cell, 3 runs (5 atoms, 144 k-points, spin-polarised, cell with vacuum): from 1.7 min to 5.3 min (both of those: 4 steps) on 4 vCPUs, summing to 11 min.", "r²SCAN+rVV10 single point with band energies (5 atoms, 144 k-points, bands at 111 k-points, cell with vacuum): 16 s on 16 vCPUs (AMD EPYC).", "Together these used 6.0 vCPU-hours and 12 s of an H100."]}}